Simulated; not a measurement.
{"formula": "FrPbAs", "space_group": "R3m", "property": "Bader charges", "method": {"name": "r²SCAN+rVV10, with Bader's analysis of the density", "program": "our DFT code", "known_error": "In our tests on over 100 crystals, our DFT code's and VASP's mean charges of an element differed by 0.01 e in the median, and by about 0.3 e at most, in perchlorates, where our DFT code's match a calculation with all the electrons."}, "notes": ["A Bader charge is not an oxidation state: in a salt it's usually smaller, and in an alloy it also counts how the atoms share the space.", "Our own script averages the atoms' charges, and gives any maximum of the density on a bond between two like atoms of a non-metal or metalloid to those atoms.", "The values leave out spin–orbit coupling.", "The remaining notes are on the crystal's structure and ground state.", "Nearly all the compounds of Fr from which the hull is built are copies of like elements' compounds, so a missing competing phase is likelier than usual.", "The ground state's two gaps alone don't show whether spin–orbit coupling has inverted the bands.", "Without spin–orbit coupling, the gap in r²SCAN+rVV10 of a compound of Pb, Bi or Po can be far wider than the real one, as it is in PbTe and Bi₂Te₃.", "With spin–orbit coupling a gap in r²SCAN+rVV10 is usually too narrow, unless the bands are inverted, so it needn't be nearer the real one than the gap without."], "structure": {"cell": {"a": 4.355, "c": 20.867}, "sites": [["Fr", "3a", 0, 0, 0], ["Pb", "3a", 0, 0, 0.484], ["As", "3a", 0, 0, 0.2139]], "relaxed_in": "r²SCAN+rVV10", "starting_structure": "a guess, made by putting other elements into another crystal's structure, with its cell estimated from like compounds, by learned potentials and a fit to DFT's volumes"}, "values": {"mean_charges_e": {"Fr": 0.68, "Pb": 0.23, "As": -0.91}, "mean_basin_volumes_Å3": {"Fr": 43.2, "Pb": 37.2, "As": 33.9}}, "ground_state": {"method": "r²SCAN+rVV10", "program": "our DFT code", "energy_above_hull_meV_per_atom": 0, "magnetic_order": "none"}, "run_times": {"this_property": ["Our DFT code, r²SCAN+rVV10 single point with Bader charges (3 atoms, 392 k-points): 39 s on 4 vCPUs (Intel Xeon)."]}}